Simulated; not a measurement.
{"formula": "BaNi2Rh", "space_group": "Pmmn", "property": "orbital make-up of the electronic states", "method": {"name": "r²SCAN, with Löwdin's projections of the states", "program": "our DFT code", "known_error": "In our tests on 61 crystals, our DFT code and VASP agreed within 0.05 eV on a centre and 1 point on a share nine times in ten, but another choice of orbitals often changes a share by 10 to 60% of itself, and typically moves a centre by 0.1 eV, or by 0.3 for an early metal's d and 0.7 for a metal's p."}, "notes": ["Our DFT code projects the states on free atoms' orbitals, made orthogonal by Löwdin's method, and our own script averages over energy, so counts and shares are approximate.", "A shell's centre is the mean energy of the middle 80% of its filled states, over all its element's atoms, and its marks are the means around their 10% and 90% points. Its count includes its share of the bonds, so a formally empty shell has one too.", "Energies are from the Fermi level, and states are counted down to −12 eV, or −17 for Ba 5p. A shell may have gaps between its marks, so its centre is a mean and needn't be a level. Weight in a distant band can pull a mark far out, and the centre too.", "Densities of states are of both spins, and are converged to about 5%, except beside narrow peaks and in dips. Those at the Fermi level are averaged over about 0.1 eV, so beside a steep edge they take in its tail.", "The rest of the states lies in shells that aren't named, such as most elements' outer s, or in no orbital, as between the atoms. Most metals' empty p shells aren't projected on, so their neighbours' counts and shares take in part of that weight.", "The empty d shell of Ba is projected on for the shares, and not for the counts.", "The d shell of Ba is wide enough to take in part of the neighbours' states, so its weight at the Fermi level can be too high.", "These states are calculated without spin–orbit coupling, which would split Ba 5p."], "caution": "The crystal's structure or ground state is in some doubt; see the notes after the results.", "structure": {"origin_choice": 2, "cell": {"a": 4.2, "b": 6.913, "c": 5.701}, "sites": [["Ba", "2a", 0.25, 0.25, 0.0981], ["Ni", "4e", 0.25, 0.0698, 0.5761], ["Rh", "2b", 0.25, 0.75, 0.4143]], "relaxed_in": "r²SCAN", "starting_structure": "a calculated one from the Alexandria database"}, "values": {"filled_shells": {"Ba 5p": {"electrons_per_atom": 6.0, "centre_eV": -13.49, "lower_mark_eV": -13.8, "upper_mark_eV": -13.3}, "Ni 3d": {"electrons_per_atom": 8.9, "centre_eV": -1.65, "lower_mark_eV": -3.5, "upper_mark_eV": -0.5}, "Rh 4d": {"electrons_per_atom": 8.5, "centre_eV": -2.52, "lower_mark_eV": -4.3, "upper_mark_eV": -0.5}}, "states_at_the_fermi_level_per_eV_per_atom": 0.65, "mean_states_per_eV_per_atom_in_ranges_from_the_fermi_level": {"−1.5 to 0 eV": 2.1, "−0.3 to 0 eV": 1.4, "0 to 0.3 eV": 0.8, "0 to 1.5 eV": 0.63}, "shares_at_the_fermi_level_percent": {"Ni 3d": 54, "Rh 4d": 33, "Ba 5d": 5, "the rest": 8}, "states_at_the_fermi_level_per_eV_per_atom_of_its_element": {"Ba 5d": 0.12, "Ni 3d": 0.7, "Rh 4d": 0.86}}, "ground_state": {"method": "r²SCAN", "program": "our DFT code", "energy_above_hull_meV_per_atom": 58, "magnetic_order": "none", "kind_of_order_is_decided_in_this_method": false}, "notes_on_the_results": {"notes": ["Within 1.5 eV of the Fermi level the density of states, per eV and atom and averaged over about 0.1 eV, is highest (2.90) at −1.30 eV. It stays above half of that from −2.58 to −0.48 eV, which reaches beyond those 1.5 eV. Within 1.5 eV of the Fermi level it is lowest (0.44) at +1.10 eV.", "The remaining notes are on the crystal's structure and ground state.", "Another structure of this formula, one from Alexandria in space group R-3m, lies 12 meV per atom below the crystal.", "The magnetic order is undecided, since the lowest states are too close to rank with confidence."]}, "run_times": {"this_property": ["Our DFT code, r²SCAN single point with density of states, 2 runs (8 atoms, 270 k-points, 1,920-point k-mesh for the density of states): 34 to 39 s each on 16 vCPUs.", "Of these, the runs added for the analysis of the shells (methods run: r²SCAN) used 9.1 vCPU-minutes.", "Of these, the runs added for the analysis of the Fermi level (methods run: r²SCAN) used 10 vCPU-minutes.", "A calculation may also rest on runs that weren't added for it."]}}